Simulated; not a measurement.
{"formula": "CoRu", "space_group": "Pmma", "property": "vacancy", "of": {"defect": "Co vacancy", "charge": 0}, "method": {"name": "r²SCAN supercell, relaxed in a fixed cell", "program": "dft", "known_error": "In 25 pure metals the vacancy's energy was 0.3 eV from the measured one on average and up to 1.1 eV off; no alloy or metallic compound was checked, and of magnetic compounds only two oxides, whose O vacancies were 0.3 and 0.9 eV too high."}, "notes": ["It is in an antiferromagnetic supercell of 64 atoms that repeats every 9.8 Å.", "The remaining notes are on the crystal's structure and ground state.", "r²SCAN puts the magnetic metals Cr, Fe and Co too low in energy beside many of their compounds, so one that has been made can seem unstable, most of all where that element is among its competing phases.", "r²SCAN can give a metal moments that are too large, or that the real one lacks, and can choose the wrong order."], "caution": "Some of these results are doubtful; see the notes after them.", "values": {"formation_energy_with_its_atom_put_in_its_element_eV": 1.76, "the_same_with_no_atom_moved_eV": 1.87, "element_as": "ferromagnetic fcc Co (space group Fm-3m, lower in r²SCAN than its usual form)", "change_of_net_moment_muB": 2.1}, "structure": {"cell": {"a": 4.134, "b": 2.654, "c": 4.422}, "sites": [["Co", "2e", 0.25, 0, 0.1644], ["Ru", "2f", 0.25, 0.5, 0.6747]], "relaxed_in": "r²SCAN", "starting_structure": "an ordered model of a disordered alloy, made by putting other elements into a structure from the Materials Project or the Crystallography Open Database and relaxing it with the learned potential PET-OMat"}, "ground_state": {"method": "r²SCAN", "program": "dft", "energy_above_hull_meV_per_atom": 183, "magnetic_order": "antiferromagnetic"}, "notes_on_the_results": {"notes": ["Relaxing moves the nearest atoms: 4 Co by 0.02 Å outwards on average; 8 Ru by 0.05 Å inwards on average.", "A learned potential (PET-OMat) gave DFT its first guess, and found no other low minimum by pushing the atoms around this vacancy.", "The crystal lies above a mixture that has elemental Co, so Co's chemical potential in it may be above the element's, which would raise the energy by as much."]}, "run_times": {"this_property": ["The learned potential PET-OMat, relaxations of a supercell with a vacancy (63 atoms, 1 defect position): 38 s on 16 vCPUs (AMD EPYC).", "r²SCAN relaxation in a fixed cell, 2 runs (3×3×3 k-mesh, spin-polarised, 4 steps): 2.5 min (63 atoms) and 3.1 min (64 atoms) on 16 vCPUs (AMD EPYC).", "r²SCAN single point, 2 runs (spin-polarised): 17 s (8 atoms, 1,728 k-points) and 1.9 min (63 atoms, 3×3×3 k-mesh) on 16 vCPUs (AMD EPYC).", "r²SCAN single point (8 atoms, 216 k-points, spin-polarised): 18 s on 4 vCPUs (AMD EPYC).", "r²SCAN single point (63 atoms, 6×6×6 k-mesh, spin-polarised): 7.3 min on 32 vCPUs (AMD EPYC).", "Together these used 6.1 vCPU-hours.", "Its runs, timed or not, include those on the perfect crystal, but not any shared ones behind its element's energy."]}}